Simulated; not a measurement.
{"formula": "Sr3Pd2Zn2P4", "space_group": "P-3m1", "property": "band gap", "method": {"name": "HSE06, without phonons or spin–orbit coupling", "program": "dft", "known_error": "In our tests HSE06 closed several narrow gaps, of up to 0.3 eV, and an optical one of 0.75 eV. A zero can also be false where the real crystal has a lower symmetry."}, "values": {"band_gap_eV": 0.0}, "structure": {"cell": {"a": 4.114, "c": 16.04}, "sites": [["Sr", "1a", 0, 0, 0], ["Sr", "2c", 0, 0, 0.2791], ["Pd", "2d", "1/3", "2/3", 0.139], ["Zn", "2d", "1/3", "2/3", 0.557], ["P", "2d", "1/3", "2/3", 0.4012], ["P", "2d", "1/3", "2/3", 0.8592]], "relaxed_in": "r²SCAN", "starting_structure": "a calculated one, made by putting other elements into a structure from the Materials Project or the Crystallography Open Database and relaxing it with the learned potential PET-OMat"}, "ground_state": {"method": "r²SCAN", "program": "dft", "energy_above_hull_meV_per_atom": 1, "band_gap_eV": 0.0, "magnetic_order": "none"}, "run_times": {"this_property": ["HSE06 single point with band energies (11 atoms, 98 k-points, bands at 6 k-points): 35 s on 16 vCPUs (AMD EPYC)."]}}